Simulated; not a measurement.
{"formula": "CaCu3S3", "space_group": "R-3", "property": "electric field gradients and quadrupole couplings", "method": {"name": "r²SCAN", "program": "dft", "known_error": "In our tests on 74 crystals, 83 quadrupole couplings of various elements lay typically 10% from the measured ones, and within 25% four times in five, though small ones can be far off."}, "notes": ["The gradients are for atoms at rest. Vzz is the tensor's principal value of largest size. A coupling is the size of eQVzz/h, for the isotope's tabulated quadrupole moment Q (Stone, IAEA, INDC(NDS)-0833, 2021)."], "caution": "Some of these results are doubtful; see the notes after them.", "structure": {"cell": {"a": 6.604, "c": 19.872}, "sites": [["Ca", "6c", 0, 0, 0.1665], ["Cu", "18f", 0.0005, 0.3347, 0.2893], ["S", "18f", 0.0005, 0.3325, 0.7444]], "relaxed_in": "r²SCAN", "starting_structure": "a calculated one from the Alexandria database"}, "values": {"sites": {"Ca": {"Vzz_1e21_V_per_m2": -0.52, "asymmetry": 0.0, "isotope": "43Ca", "quadrupole_coupling_size_MHz": 0.512, "highest_NQR_line_MHz": 0.11}, "Cu": {"Vzz_1e21_V_per_m2": 1.33, "asymmetry": 0.36, "Vzz_axis": "towards a neighbouring S", "isotope": "63Cu", "quadrupole_coupling_size_MHz": 7.06, "highest_NQR_line_MHz": 3.6}, "S": {"Vzz_1e21_V_per_m2": -1.68, "asymmetry": 0.38, "isotope": "33S", "quadrupole_coupling_size_MHz": 2.82, "highest_NQR_line_MHz": 1.44}}}, "ground_state": {"method": "r²SCAN", "program": "dft", "energy_above_hull_meV_per_atom": 33, "magnetic_order": "none"}, "notes_on_the_results": {"notes": ["By Löwdin's projections, Cu's d orbitals hold 9.73 electrons, and dxy + dx²−y² − (dxz + dyz)/2 − dz² is −0.01, with z along the axis of Vzz. These counts move charge from anions to cations, so they compare only between sites with like neighbours, and to about 0.03 electron. A positive imbalance makes Vzz more positive, but uneven p orbitals, which aren't counted, often outweigh it.", "At Ca and S, a coarser mesh of k-points may change the gradient by up to a quarter, or by 0.04 × 10²¹ V/m² where it is small."]}, "run_times": {"this_property": ["r²SCAN single point with electric field gradients, 2 runs (14 atoms): 12 s (432 k-points) and 19 s (800 k-points) on 16 vCPUs (AMD EPYC).", "r²SCAN single point (14 atoms, 432 k-points): 17 s on 16 vCPUs (AMD EPYC).", "Together these used 13 vCPU-minutes."]}}